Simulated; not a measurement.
{"formula": "Hg2Cd3SeS4", "space_group": "I-4m2", "property": "Seebeck coefficient against doping and temperature", "of": {"carriers": "electrons"}, "method": {"name": "Boltzmann equation at a constant relaxation time, on r²SCAN's bands with spin–orbit coupling and without rVV10", "program": "The DFT code and BoltzTraP2 26.3.1", "known_error": "In our tests on 18 doped crystals with gaps under 1 eV in r²SCAN, it missed 76 measured coefficients by 24 μV/K in the median, and nine in ten by under 100. Our checks add no k-points between the lines that a note describes, so a value can occasionally be off by several times what they show, above all where many bands cross near an edge, as in a supercell."}, "notes": ["The undoped values hang on the gap, and the coefficient above all on the assumption that electrons and holes have the same relaxation time. At 300 K they hold only for a perfect crystal, since a real one's defects can outnumber so few carriers.", "Each mass is that of one parabolic band with as many electrons and the same conductivity or Seebeck coefficient. Those are of the electrons alone, and count the undoped crystal's own among them.", "The values without an axis are for grains of all orientations side by side.", "While one sign of carrier conducts, the coefficient depends on how the relaxation time changes with energy, and not on its length. The second set of values has scattering in proportion to the density of states, which in doped crystals missed measurements by more, nearly always falling short, and sometimes had the wrong sign.", "The highest power factor is sought among the dopings of 10¹⁷ to 10²¹ per cm³ that give the coefficient the carriers' own sign, and leave the Fermi level within 0.5 eV of the gap.", "Doping only moves the Fermi level in the static crystal's bands, which is crude at 10²¹ per cm³. Phonon drag and polarons are left out, and whether the crystal can be so doped or so heated isn't calculated."], "caution": "Some of these results are doubtful; see the notes after them.", "values": {"net_doping_per_cm3": [1e+18, 1e+19, 1e+20, 1e+21], "seebeck_coefficient_microvolt_per_K": {"300 K": [-188, -63, null, null], "600 K": [-277, -120, null, null], "900 K": [-232, -165, -60, null]}, "seebeck_coefficient_with_scattering_by_density_of_states_microvolt_per_K": {"300 K": [-134, -24, null, null], "600 K": [-213, -59, null, null], "900 K": [-212, -94, 3, null]}, "seebeck_coefficient_by_axis_microvolt_per_K": {"a": {"300 K": [-187, -63, null, null], "600 K": [-276, -120, null, null], "900 K": [-215, -166, -68, null]}, "c": {"300 K": [-189, -64, null, null], "600 K": [-280, -120, null, null], "900 K": [-275, -164, -38, null]}}, "conductivity_over_relaxation_time_1e18_per_ohm_m_s": {"300 K": [0.29, 2.2, null, null], "600 K": [0.25, 2.1, null, null], "900 K": [0.44, 1.9, 11, null]}, "conductivity_over_relaxation_time_by_axis_1e18_per_ohm_m_s": {"a": {"300 K": [0.3, 2.3, null, null], "600 K": [0.26, 2.2, null, null], "900 K": [0.47, 2.0, 12, null]}, "c": {"300 K": [0.26, 2.0, null, null], "600 K": [0.23, 1.9, null, null], "900 K": [0.38, 1.7, 9.1, null]}}, "undoped_seebeck_coefficient_microvolt_per_K": {"300 K": -688, "600 K": -326, "900 K": -211}, "undoped_seebeck_coefficient_with_scattering_by_density_of_states_microvolt_per_K": {"300 K": -798, "600 K": -373, "900 K": -238}, "undoped_seebeck_coefficient_by_axis_microvolt_per_K": {"a": {"300 K": -638, "600 K": -290, "900 K": -181}, "c": {"300 K": -815, "600 K": -418, "900 K": -291}}, "undoped_conductivity_over_relaxation_time_1e18_per_ohm_m_s": {"300 K": 0.00012, "600 K": 0.041, "900 K": 0.33}, "undoped_conductivity_over_relaxation_time_by_axis_1e18_per_ohm_m_s": {"a": {"300 K": 0.00013, "600 K": 0.044, "900 K": 0.36}, "c": {"300 K": 9.8e-05, "600 K": 0.034, "900 K": 0.28}}, "undoped_carriers_of_each_sign_per_cm3": {"300 K": 360000000000000.0, "600 K": 1.5e+17, "900 K": 1.4e+18}, "fermi_level_above_the_conduction_band_bottom_eV": {"300 K": [0.02, 0.16, null, null], "600 K": [-0.03, 0.14, null, null], "900 K": [-0.05, 0.11, 0.48, null]}, "conductivity_mass_in_electron_masses": {"300 K": [0.099, 0.13, null, null], "600 K": [0.11, 0.14, null, null], "900 K": [0.14, 0.15, 0.26, null]}, "seebeck_mass_in_electron_masses": {"300 K": [0.086, 0.1, null, null], "600 K": [0.094, 0.1, null, null], "900 K": [0.1, 0.11, 0.15, null]}, "highest_power_factor_over_relaxation_time_1e10_W_per_m_K2_s": {"300 K": 1.1, "600 K": 3.0, "900 K": 5.4}, "doping_at_that_power_factor_per_cm3": {"300 K": 2e+18, "600 K": 8e+18, "900 K": 2e+19}, "seebeck_coefficient_at_that_power_factor_microvolt_per_K": {"300 K": -136, "600 K": -131, "900 K": -131}, "gap_of_these_bands_eV": 0.5}, "structure": {"cell": {"a": 4.186, "c": 29.56}, "sites": [["Hg", "4e", 0, 0, 0.1953], ["Cd", "2a", 0, 0, 0], ["Cd", "4e", 0, 0, 0.4029], ["Se", "2c", 0, 0.5, 0.25], ["S", "4f", 0, 0.5, 0.0486], ["S", "4f", 0, 0.5, 0.6455]], "relaxed_in": "r²SCAN+rVV10", "starting_structure": "a calculated one, made by putting other elements into a structure from the Materials Project or the Crystallography Open Database and relaxing it with the learned potential PET-OMat"}, "ground_state": {"method": "r²SCAN+rVV10", "program": "dft", "energy_above_hull_meV_per_atom": 20, "magnetic_order": "none"}, "notes_on_the_results": {"notes": ["The undoped crystal's own electrons and holes change the coefficient by 10 μV/K or more up to 10¹⁸ per cm³ at 900 K, and the second set's often at heavier doping and lower temperature too. Those values hang on the gap, and on giving electrons and holes the same relaxation time. r²SCAN usually makes a gap too narrow.", "The bands have a gap of 0.50 eV, against a gap of 0.53 eV without spin–orbit coupling.", "The sums count the calculated bands' states within 1.2 eV of the band edges, with BoltzTraP2's limit on the Fermi function's argument (fd._FD_XMAX) set to 60. For the second set, our script finds the mean squared velocity at each energy in bins of 0.005 meV, on up to eight randomly shifted k-meshes.", "BoltzTraP2 interpolated the bands from 227 k-points that symmetry leaves distinct, and misses further points near the edges by about 2 meV. The crystal's lattice planes lie up to 14.8 Å apart, so each k-point near a band edge was put on a line of 12 across the zone, at right angles to those planes. As a check, the sums were repeated with lines of half as many, and with a Fourier series that is smoother from one line to the next, each time with other random shifts. That changes the given tables of Seebeck coefficients and conductivities by 1% or less, with a coefficient's size taken as at least 86 μV/K and at most 500.", "A null Seebeck coefficient at one doping is where the Fermi level would lie over 0.5 eV beyond the gap, which wasn't calculated.", "The remaining notes are on the crystal's structure and ground state.", "In r²SCAN+rVV10, a gap as narrow as this crystal's is often half the real one, or less."]}, "run_times": {"this_property": ["r²SCAN single point, 2 runs (10 atoms): 9 s (49 k-points) and 26 s (243 k-points) on 4 vCPUs (AMD EPYC).", "r²SCAN single point with band energies, 2 runs (10 atoms, 128 k-points): 17 s (bands at 7 k-points) and 31 s (bands at 74 k-points) on 4 vCPUs (AMD EPYC).", "r²SCAN+SOC single point with band energies, 4 runs (10 atoms, 81 k-points): from 9 s (bands at 3 k-points) to 31 s (bands at 67 k-points) on 16 vCPUs (AMD EPYC), summing to 91 s.", "r²SCAN+SOC single point with band energies (10 atoms, 81 k-points, bands at 135 k-points): 8.2 min on 4 vCPUs (Intel Xeon).", "BoltzTraP2, band interpolation and Boltzmann transport, 3 runs (10 atoms, 16 bands): from 25 s (227 irreducible k-points) to 42 s (145 irreducible k-points) on 4 vCPUs (AMD EPYC), summing to 1.8 min.", "Together these used 70 vCPU-minutes."]}}